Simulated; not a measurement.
{"formula": "NdCu3Ru4O12", "space_group": "Im-3", "property": "magnetic moments under pressure", "method": {"name": "r²SCAN, from cells of slightly less and more volume with the shape and atoms relaxed, at 0 K", "program": "our DFT code", "known_error": "In our tests of r²SCAN on three strongly magnetic metals, the net moment's fall with pressure was within 12% of the measured one in two of them, but three times too small in YFe₂, and in 29 crystals whose d ln m/d ln V was 1 or more, another meta-GGA found no magnetic order in half, and typically differed by a factor of two in the rest; none of those tests used our PAW files with 4f in the core."}, "notes": ["The remaining notes are on the crystal's structure and ground state.", "Nd is calculated as trivalent, with its 4f electrons held in the core, so their moment and levels are left out. Its PAW file is pslibrary's, regenerated with an added f projector that was set by agreement with VASP.", "r²SCAN binds monovalent Cu in oxides too weakly against divalent Cu and the metal, by about 0.1 eV for each Cu atom in our test against measurement. So it makes Cu₂O unstable against CuO and Cu, though the real one is stable.", "Without a U, r²SCAN can turn an insulating oxide or halide with moments into a metal.", "r²SCAN can give a metal moments that are too large, or that the real one lacks, and can choose the wrong order."], "caution": "The crystal's structure or ground state is in some doubt; see the notes after the results.", "structure": {"cell": {"a": 7.455}, "sites": [["Nd", "2a", 0, 0, 0], ["Cu", "6b", 0, 0.5, 0.5], ["Ru", "8c", 0.25, 0.25, 0.25], ["O", "24g", 0, 0.171, 0.3062]], "relaxed_in": "r²SCAN", "starting_structure": "a measured one from the Crystallography Open Database"}, "values": {"log_moment_slope_with_log_volume": 1.05, "hydrostatic_bulk_modulus_GPa": 237}, "ground_state": {"method": "r²SCAN", "program": "our DFT code", "energy_above_hull_meV_per_atom": 14, "magnetic_order_without_4f_moments": "ferrimagnetic"}, "notes_on_the_results": {"notes": ["With 2% less and more volume (steps of 0.02 in ln V), and the shape and atoms relaxed, in the same magnetic order, the pressure changes by +4.97 and −4.53 GPa, which is a bulk modulus of 237 GPa.", "The integral of the spin density's size, which is 0.35 μB per atom, changes by −2.18% when squeezed and by +2.03% when stretched, so d ln m/d ln V is 1.05. The net moment doesn't change.", "The remaining notes are on the crystal's structure and ground state.", "The ground state leaves out spin–orbit coupling, which is strong on Ru, and can change or remove the moments, and with them the order and any gap."]}, "run_times": {"this_property": ["Our DFT code, r²SCAN relaxation in a fixed cell, 3 runs (20 atoms, 8×8×8 k-mesh, spin-polarised): from 23 s (3 steps) to 34 s (4 steps) on 16 vCPUs (AMD EPYC), summing to 87 s."]}}